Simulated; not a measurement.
{"material": "amorphous Sc₀.₈Nb₀.₂O₁.₇ on 4H-SiC", "family": "amorphous insulators on GaN and silicon carbide", "design": {"channel": "4H-SiC", "host": "Sc", "guest": "Nb", "share": 0.2, "nitrogen": 0}, "what": "one periodic stack of amorphous Sc₀.₈Nb₀.₂O₁.₇ and 4H-SiC(0001), with two interfaces", "formula": "Nb7Sc29C120H24O73Si120", "method": "Quenched from the melt with the learned potential PET-MAD, and partly relaxed in r²SCAN with the channel's inner planes held. The barriers use this stack's line-up, HSE06 edges for the channel, and dielectric-dependent PBE0 edges for the vibrating glass. The channel is two mirrored halves, whose backs are capped with hydrogen and face each other across a gap.", "check_against_measurements": {"summary": "Barriers for holes were compared with 18 photoemission values from three groups, mostly of simple oxides on GaN. A change of insulator within one group's values was 0.63 eV off, against 1.03 eV for predicting no change, but among the metal oxides alone it was hardly better than predicting no change. Barriers for electrons failed the same check (1.6 eV off, no better than no change), and oxynitrides, the interface's own dipole and the other properties are unchecked.", "properties": {"barrier for holes": {"bar": "missed, with an error in a change of 0.63 eV, where 0.5 was allowed and predicting no change gives 1.03", "least_change_taken_as_resolved": "0.65 eV"}}, "failed": {"barrier for electrons": "an error in a change of 1.63 eV, against a bar of 0.50 and 1.60 for predicting no change"}}, "known_limit": "Against 12 measured cases on GaN and SiC, ten of this method's conduction edges were within about 0.8 eV, as often high as low. MgO's was about 3 eV too low, and that of an oxide of Al and Ti 1.5 eV too high. So a change in the barrier for electrons between insulators was no better than predicting none.", "caveats": ["By our own rule, a cell is partly crystallised if its cations' strongest Bragg peak is over half a perfect crystal's. Glassy ones have 0.15 to 0.4 of it, and some lie between.", "The hybrid's gaps of these glasses can miss those of real films by about 2 eV either way. Silica's is 9.9 eV against a measured 8.9 (Afanas'ev and Stesmans, 2000), and MgO's barriers on GaN are 2.3 eV for holes and 0.1 for electrons, against a measured 1.2 and 2.8 (Supardan and colleagues, 2019)."], "quench_ps": 13.8, "partly_crystallised": false, "strongest_bragg_peak_of_the_cations": 0.417, "barriers_ev": {"electrons": 0.549, "holes": 1.887}, "r2scan_gap_at_one_k_point_ev": 2.304, "largest_force_left_ev_angstrom": 0.12, "structure_from_learned_potential": {"lattice_angstrom": [[9.228, 5.328, 0.0], [-9.228, 5.328, 0.0], [0.0, 0.0, 48.129]], "sites_fractional": [["Si", 0.0008, 0.5037, 0.5698], ["Si", 0.1665, 0.8346, 0.5698], ["Si", 0.998, 0.9994, 0.5696], ["Si", 0.1676, 0.3388, 0.5689], ["Si", 0.3322, 0.6668, 0.5706], ["Si", 0.3332, 0.1656, 0.5699], ["Si", 0.4976, 0.5007, 0.5703], ["Si", 0.6662, 0.837, 0.5703], ["Si", 0.5008, 0.0001, 0.5701], ["Si", 0.6667, 0.3365, 0.5697], ["Si", 0.8318, 0.6687, 0.5701], ["Si", 0.8324, 0.1692, 0.5689], ["C", 0.1667, 0.668, 0.5565], ["C", 0.3344, 0.0005, 0.5569], ["C", 0.1664, 0.1678, 0.5573], ["C", 0.3339, 0.5021, 0.5562], ["C", 0.4995, 0.8338, 0.557], ["C", 0.4988, 0.3337, 0.5569], ["C", 0.6659, 0.6692, 0.5573], ["C", 0.8326, 0.002, 0.5564], ["C", 0.6656, 0.1686, 0.5567], ["C", 0.8336, 0.5031, 0.5568], ["C", 0.9985, 0.8339, 0.5566], ["C", 0.999, 0.336, 0.5563], ["Si", 0.1666, 0.6667, 0.5174], ["Si", 0.3337, 0.0, 0.5174], ["Si", 0.1667, 0.1668, 0.5175], ["Si", 0.3336, 0.5006, 0.5172], ["Si", 0.4998, 0.8331, 0.5175], ["Si", 0.4996, 0.3332, 0.5174], ["Si", 0.6665, 0.6673, 0.5176], ["Si", 0.833, 0.0001, 0.5172], ["Si", 0.6662, 0.1669, 0.5173], ["Si", 0.8336, 0.5008, 0.5173], ["Si", 0.9994, 0.8331, 0.5173], ["Si", 0.9998, 0.334, 0.5171], ["C", 0.1667, 0.5, 0.5041], ["C", 0.3333, 0.8333, 0.5041], ["C", 0.1667, 1.0, 0.5041], ["C", 0.3333, 0.3333, 0.5041], ["C", 0.5, 0.6667, 0.5041], ["C", 0.5, 0.1667, 0.5041], ["C", 0.6667, 0.5, 0.5041], ["C", 0.8333, 0.8333, 0.5041], ["C", 0.6667, 1.0, 0.5041], ["C", 0.8333, 0.3333, 0.5041], ["C", 0.0, 0.6667, 0.5041], ["C", 0.0, 0.1667, 0.5041], ["Si", 0.1667, 0.5, 0.4648], ["Si", 0.3333, 0.8333, 0.4648], ["Si", 0.1667, 1.0, 0.4648], ["Si", 0.3333, 0.3333, 0.4648], ["Si", 0.5, 0.6667, 0.4648], ["Si", 0.5, 0.1667, 0.4648], ["Si", 0.6667, 0.5, 0.4648], ["Si", 0.8333, 0.8333, 0.4648], ["Si", 0.6667, 1.0, 0.4648], ["Si", 0.8333, 0.3333, 0.4648], ["Si", 0.0, 0.6667, 0.4648], ["Si", 0.0, 0.1667, 0.4648], ["C", 0.1667, 0.6667, 0.4517], ["C", 0.3333, 0.0, 0.4517], ["C", 0.1667, 0.1667, 0.4517], ["C", 0.3333, 0.5, 0.4517], ["C", 0.5, 0.8333, 0.4517], ["C", 0.5, 0.3333, 0.4517], ["C", 0.6667, 0.6667, 0.4517], ["C", 0.8333, 0.0, 0.4517], ["C", 0.6667, 0.1667, 0.4517], ["C", 0.8333, 0.5, 0.4517], ["C", 0.0, 0.8333, 0.4517], ["C", 0.0, 0.3333, 0.4517], ["Si", 0.1667, 0.6667, 0.4124], ["Si", 0.3333, 0.0, 0.4124], ["Si", 0.1667, 0.1667, 0.4124], ["Si", 0.3333, 0.5, 0.4124], ["Si", 0.5, 0.8333, 0.4124], ["Si", 0.5, 0.3333, 0.4124], ["Si", 0.6667, 0.6667, 0.4124], ["Si", 0.8333, 0.0, 0.4124], ["Si", 0.6667, 0.1667, 0.4124], ["Si", 0.8333, 0.5, 0.4124], ["Si", 0.0, 0.8333, 0.4124], ["Si", 0.0, 0.3333, 0.4124], ["C", 1.0, 0.5, 0.3995], ["C", 0.1667, 0.8333, 0.3995], ["C", 0.0, 0.0, 0.3995], ["C", 0.1667, 0.3333, 0.3995], ["C", 0.3333, 0.6667, 0.3995], ["C", 0.3333, 0.1667, 0.3995], ["C", 0.5, 0.5, 0.3995], ["C", 0.6667, 0.8333, 0.3995], ["C", 0.5, 1.0, 0.3995], ["C", 0.6667, 0.3333, 0.3995], ["C", 0.8333, 0.6667, 0.3995], ["C", 0.8333, 0.1667, 0.3995], ["Si", 1.0, 0.5, 0.3601], ["Si", 0.1667, 0.8333, 0.3601], ["Si", 0.0, 0.0, 0.3601], ["Si", 0.1667, 0.3333, 0.3601], ["Si", 0.3333, 0.6667, 0.3601], ["Si", 0.3333, 0.1667, 0.3601], ["Si", 0.5, 0.5, 0.3601], ["Si", 0.6667, 0.8333, 0.3601], ["Si", 0.5, 1.0, 0.3601], ["Si", 0.6667, 0.3333, 0.3601], ["Si", 0.8333, 0.6667, 0.3601], ["Si", 0.8333, 0.1667, 0.3601], ["C", 0.1667, 0.6667, 0.347], ["C", 0.3333, 0.0, 0.347], ["C", 0.1667, 0.1667, 0.347], ["C", 0.3333, 0.5, 0.347], ["C", 0.5, 0.8333, 0.347], ["C", 0.5, 0.3333, 0.347], ["C", 0.6667, 0.6667, 0.347], ["C", 0.8333, 0.0, 0.347], ["C", 0.6667, 0.1667, 0.347], ["C", 0.8333, 0.5, 0.347], ["C", 0.0, 0.8333, 0.347], ["C", 0.0, 0.3333, 0.347], ["H", 0.1667, 0.6667, 0.3248], ["H", 0.3333, 0.0, 0.3248], ["H", 0.1667, 0.1667, 0.3248], ["H", 0.3333, 0.5, 0.3248], ["H", 0.5, 0.8333, 0.3248], ["H", 0.5, 0.3333, 0.3248], ["H", 0.6667, 0.6667, 0.3248], ["H", 0.8333, 0.0, 0.3248], ["H", 0.6667, 0.1667, 0.3248], ["H", 0.8333, 0.5, 0.3248], ["H", 0.0, 0.8333, 0.3248], ["H", 0.0, 0.3333, 0.3248], ["Si", 0.001, 0.4991, 0.9993], ["Si", 0.165, 0.8337, 0.9993], ["Si", 0.0044, 0.0052, 0.9995], ["Si", 0.1689, 0.3356, 0.001], ["Si", 0.3352, 0.6704, 0.9985], ["Si", 0.3366, 0.1703, 0.0013], ["Si", 0.504, 0.5016, 0.9993], ["Si", 0.6702, 0.837, 0.0001], ["Si", 0.5, 0.0014, 0.0004], ["Si", 0.6718, 0.3359, 0.001], ["Si", 0.8314, 0.6689, 0.999], ["Si", 0.8373, 0.1669, 0.0], ["C", 0.1675, 0.6673, 0.0121], ["C", 0.3333, 0.0012, 0.0132], ["C", 0.1696, 0.1694, 0.0134], ["C", 0.3369, 0.5035, 0.0122], ["C", 0.5016, 0.835, 0.0125], ["C", 0.5038, 0.336, 0.0132], ["C", 0.6662, 0.6686, 0.013], ["C", 0.8366, 0.0016, 0.0131], ["C", 0.6694, 0.167, 0.0129], ["C", 0.837, 0.504, 0.0127], ["C", 0.9996, 0.8356, 0.0121], ["C", 0.0013, 0.334, 0.0134], ["Si", 0.1667, 0.6667, 0.0518], ["Si", 0.3331, 0.9999, 0.0523], ["Si", 0.1668, 0.1668, 0.0525], ["Si", 0.3343, 0.5011, 0.0519], ["Si", 0.5, 0.8332, 0.0521], ["Si", 0.5007, 0.3341, 0.0525], ["Si", 0.6664, 0.6669, 0.0522], ["Si", 0.834, 0.0001, 0.0523], ["Si", 0.6672, 0.1666, 0.0523], ["Si", 0.8344, 0.5012, 0.0521], ["Si", 0.9997, 0.8336, 0.0518], ["Si", 0.0, 0.3334, 0.0524], ["C", 0.1667, 0.5, 0.0653], ["C", 0.3333, 0.8333, 0.0653], ["C", 0.1667, 1.0, 0.0653], ["C", 0.3333, 0.3333, 0.0653], ["C", 0.5, 0.6667, 0.0653], ["C", 0.5, 0.1667, 0.0653], ["C", 0.6667, 0.5, 0.0653], ["C", 0.8333, 0.8333, 0.0653], ["C", 0.6667, 1.0, 0.0653], ["C", 0.8333, 0.3333, 0.0653], ["C", 0.0, 0.6667, 0.0653], ["C", 0.0, 0.1667, 0.0653], ["Si", 0.1667, 0.5, 0.1046], ["Si", 0.3333, 0.8333, 0.1046], ["Si", 0.1667, 1.0, 0.1046], ["Si", 0.3333, 0.3333, 0.1046], ["Si", 0.5, 0.6667, 0.1046], ["Si", 0.5, 0.1667, 0.1046], ["Si", 0.6667, 0.5, 0.1046], ["Si", 0.8333, 0.8333, 0.1046], ["Si", 0.6667, 1.0, 0.1046], ["Si", 0.8333, 0.3333, 0.1046], ["Si", 0.0, 0.6667, 0.1046], ["Si", 0.0, 0.1667, 0.1046], ["C", 0.1667, 0.6667, 0.1177], ["C", 0.3333, 0.0, 0.1177], ["C", 0.1667, 0.1667, 0.1177], ["C", 0.3333, 0.5, 0.1177], ["C", 0.5, 0.8333, 0.1177], ["C", 0.5, 0.3333, 0.1177], ["C", 0.6667, 0.6667, 0.1177], ["C", 0.8333, 0.0, 0.1177], ["C", 0.6667, 0.1667, 0.1177], ["C", 0.8333, 0.5, 0.1177], ["C", 0.0, 0.8333, 0.1177], ["C", 0.0, 0.3333, 0.1177], ["Si", 0.1667, 0.6667, 0.157], ["Si", 0.3333, 0.0, 0.157], ["Si", 0.1667, 0.1667, 0.157], ["Si", 0.3333, 0.5, 0.157], ["Si", 0.5, 0.8333, 0.157], ["Si", 0.5, 0.3333, 0.157], ["Si", 0.6667, 0.6667, 0.157], ["Si", 0.8333, 0.0, 0.157], ["Si", 0.6667, 0.1667, 0.157], ["Si", 0.8333, 0.5, 0.157], ["Si", 0.0, 0.8333, 0.157], ["Si", 0.0, 0.3333, 0.157], ["C", 1.0, 0.5, 0.1699], ["C", 0.1667, 0.8333, 0.1699], ["C", 0.0, 0.0, 0.1699], ["C", 0.1667, 0.3333, 0.1699], ["C", 0.3333, 0.6667, 0.1699], ["C", 0.3333, 0.1667, 0.1699], ["C", 0.5, 0.5, 0.1699], ["C", 0.6667, 0.8333, 0.1699], ["C", 0.5, 1.0, 0.1699], ["C", 0.6667, 0.3333, 0.1699], ["C", 0.8333, 0.6667, 0.1699], ["C", 0.8333, 0.1667, 0.1699], ["Si", 1.0, 0.5, 0.2093], ["Si", 0.1667, 0.8333, 0.2093], ["Si", 0.0, 0.0, 0.2093], ["Si", 0.1667, 0.3333, 0.2093], ["Si", 0.3333, 0.6667, 0.2093], ["Si", 0.3333, 0.1667, 0.2093], ["Si", 0.5, 0.5, 0.2093], ["Si", 0.6667, 0.8333, 0.2093], ["Si", 0.5, 1.0, 0.2093], ["Si", 0.6667, 0.3333, 0.2093], ["Si", 0.8333, 0.6667, 0.2093], ["Si", 0.8333, 0.1667, 0.2093], ["C", 0.1667, 0.6667, 0.2224], ["C", 0.3333, 0.0, 0.2224], ["C", 0.1667, 0.1667, 0.2224], ["C", 0.3333, 0.5, 0.2224], ["C", 0.5, 0.8333, 0.2224], ["C", 0.5, 0.3333, 0.2224], ["C", 0.6667, 0.6667, 0.2224], ["C", 0.8333, 0.0, 0.2224], ["C", 0.6667, 0.1667, 0.2224], ["C", 0.8333, 0.5, 0.2224], ["C", 0.0, 0.8333, 0.2224], ["C", 0.0, 0.3333, 0.2224], ["H", 0.1667, 0.6667, 0.2446], ["H", 0.3333, 0.0, 0.2446], ["H", 0.1667, 0.1667, 0.2446], ["H", 0.3333, 0.5, 0.2446], ["H", 0.5, 0.8333, 0.2446], ["H", 0.5, 0.3333, 0.2446], ["H", 0.6667, 0.6667, 0.2446], ["H", 0.8333, 0.0, 0.2446], ["H", 0.6667, 0.1667, 0.2446], ["H", 0.8333, 0.5, 0.2446], ["H", 0.0, 0.8333, 0.2446], ["H", 0.0, 0.3333, 0.2446], ["Sc", 0.1335, 0.7614, 0.7473], ["O", 0.8278, 0.6692, 0.6052], ["O", 0.1306, 0.6371, 0.654], ["Sc", 0.4918, 0.4784, 0.7335], ["O", 0.2463, 0.3902, 0.9148], ["Sc", 0.6841, 0.1328, 0.7333], ["O", 0.3564, 0.1657, 0.9163], ["O", 0.9992, 0.4789, 0.9653], ["O", 0.0175, 0.1317, 0.9137], ["Sc", 0.247, 0.3262, 0.6877], ["O", 0.3157, 0.8038, 0.7147], ["O", 0.7369, 0.5609, 0.8206], ["O", 0.7982, 0.4815, 0.6545], ["O", 0.7639, 0.7729, 0.7736], ["O", 0.5274, 0.8363, 0.6576], ["O", 0.9971, 0.3954, 0.9138], ["O", 0.5011, 0.2996, 0.6525], ["O", 0.6865, 0.1556, 0.6528], ["O", 0.8066, 0.305, 0.7012], ["O", 0.649, 0.2572, 0.9159], ["O", 0.9252, 0.6111, 0.7649], ["Sc", 0.8306, 0.837, 0.6321], ["O", 0.6779, 0.3497, 0.6038], ["O", 0.3341, 0.6734, 0.964], ["Sc", 0.5132, 0.6566, 0.6805], ["O", 0.1727, 0.339, 0.9667], ["O", 0.1899, 0.9598, 0.7363], ["O", 0.3203, 0.989, 0.66], ["O", 0.5249, 0.692, 0.922], ["O", 0.8321, 0.1728, 0.6034], ["Sc", 0.1768, 0.6232, 0.693], ["Sc", 0.2029, 0.216, 0.937], ["Sc", 0.5377, 0.3312, 0.9391], ["O", 0.1013, 0.3514, 0.7889], ["Sc", 0.7231, 0.4062, 0.845], ["O", 0.342, 0.1782, 0.9667], ["Sc", 0.1944, 0.5193, 0.6319], ["O", 0.158, 0.4696, 0.8535], ["O", 0.4014, 0.9277, 0.9129], ["Nb", 0.6654, 0.6581, 0.9369], ["O", 0.3247, 0.6569, 0.604], ["Nb", 0.6308, 0.9792, 0.6331], ["O", 0.7245, 0.5028, 0.7132], ["Nb", 0.8593, 0.0072, 0.9361], ["O", 0.5149, 0.9966, 0.6044], ["O", 0.9796, 0.1985, 0.85], ["Nb", 0.0661, 0.307, 0.7497], ["O", 0.9957, 0.3247, 0.6494], ["Sc", 0.645, 0.3351, 0.6868], ["O", 0.8867, 0.8544, 0.7134], ["Sc", 0.5138, 0.8586, 0.9367], ["O", 0.4885, 0.9953, 0.9662], ["Sc", 0.8601, 0.6888, 0.6889], ["O", 0.5589, 0.2334, 0.8566], ["O", 0.1605, 0.3475, 0.6028], ["O", 0.7096, 0.0222, 0.9207], ["O", 0.5424, 0.6898, 0.7255], ["Nb", 0.7623, 0.6066, 0.7825], ["Sc", 0.8922, 0.4675, 0.7302], ["Sc", 0.4944, 0.1264, 0.8912], ["Sc", 0.755, 0.8919, 0.7395], ["O", 0.827, 0.833, 0.9213], ["O", 0.809, 0.6673, 0.9657], ["Nb", 0.0325, 0.3515, 0.8269], ["Sc", 0.0244, 0.6972, 0.6296], ["O", 0.6743, 0.8524, 0.6049], ["O", 0.3312, 0.1532, 0.6043], ["O", 0.0994, 0.487, 0.7283], ["O", 0.6813, 0.3354, 0.967], ["O", 0.8315, 0.0152, 0.6487], ["Sc", 0.0141, 0.1765, 0.6253], ["O", 0.1598, 0.8345, 0.6032], ["O", 0.8432, 0.1629, 0.9656], ["O", 0.6089, 0.9504, 0.7565], ["O", 0.1657, 0.8411, 0.9656], ["O", 0.5282, 0.1616, 0.7144], ["O", 0.1888, 0.2128, 0.649], ["O", 0.9995, 0.5064, 0.6046], ["Sc", 0.6403, 0.4918, 0.6297], ["O", 0.7432, 0.0223, 0.7094], ["Sc", 0.8247, 0.3089, 0.9397], ["O", 0.6782, 0.6669, 0.6579], ["Sc", 0.0839, 0.3209, 0.8866], ["O", 0.9713, 0.8111, 0.6552], ["O", 0.0132, 0.0294, 0.9653], ["Sc", 0.3334, 0.0087, 0.7037], ["O", 0.8763, 0.3833, 0.8287], ["O", 0.2532, 0.1399, 0.6942], ["O", 0.6779, 0.8473, 0.9655], ["O", 0.9876, 0.9962, 0.6038], ["Nb", 0.3218, 0.1434, 0.6436], ["Sc", 0.8651, 0.1719, 0.6815], ["O", 0.8685, 0.2897, 0.753], ["Sc", 0.0721, 0.0424, 0.7202], ["O", 0.5016, 0.4976, 0.6039], ["Sc", 0.1762, 0.4947, 0.9416], ["O", 0.2694, 0.7468, 0.7707], ["O", 0.9764, 0.0982, 0.7516], ["O", 0.5158, 0.4953, 0.9648], ["O", 0.2942, 0.5348, 0.6719], ["O", 0.0177, 0.6618, 0.7085], ["O", 0.642, 0.5079, 0.9153], ["Sc", 0.8311, 0.3421, 0.63], ["O", 0.5965, 0.4607, 0.7672], ["Sc", 0.3209, 0.9899, 0.944], ["Sc", 0.4248, 0.7782, 0.7474], ["O", 0.2689, 0.367, 0.7386], ["O", 0.046, 0.2216, 0.7041], ["O", 0.4659, 0.4507, 0.6935]]}, "structure_after_r2scan": {"lattice_angstrom": [[9.228, 5.328, 0.0], [-9.228, 5.328, 0.0], [0.0, 0.0, 48.129]], "sites_fractional": [["Si", 0.9997, 0.5004, 0.5694], ["Si", 0.1657, 0.8322, 0.5696], ["Si", 0.9969, 0.996, 0.5694], ["Si", 0.1663, 0.3354, 0.5686], ["Si", 0.331, 0.6639, 0.5703], ["Si", 0.332, 0.1631, 0.5698], ["Si", 0.4967, 0.4979, 0.5701], ["Si", 0.6651, 0.8339, 0.5699], ["Si", 0.4996, 0.9974, 0.5697], ["Si", 0.6658, 0.3334, 0.5693], ["Si", 0.8309, 0.6653, 0.5698], ["Si", 0.8312, 0.1661, 0.5687], ["C", 0.1658, 0.6658, 0.5564], ["C", 0.3335, 0.9985, 0.5568], ["C", 0.1653, 0.1652, 0.5572], ["C", 0.3331, 0.4995, 0.5562], ["C", 0.4984, 0.8312, 0.5568], ["C", 0.498, 0.3313, 0.5569], ["C", 0.665, 0.6665, 0.5573], ["C", 0.8319, 0.9994, 0.5563], ["C", 0.6647, 0.166, 0.5566], ["C", 0.8327, 0.5003, 0.5566], ["C", 0.9977, 0.8312, 0.5565], ["C", 0.998, 0.3332, 0.5561], ["Si", 0.1664, 0.6663, 0.5173], ["Si", 0.3336, 0.9996, 0.5174], ["Si", 0.1665, 0.1663, 0.5174], ["Si", 0.3335, 0.5, 0.5172], ["Si", 0.4995, 0.8326, 0.5174], ["Si", 0.4994, 0.3327, 0.5174], ["Si", 0.6664, 0.6668, 0.5176], ["Si", 0.8329, 0.9997, 0.5171], ["Si", 0.6661, 0.1664, 0.5172], ["Si", 0.8335, 0.5004, 0.5172], ["Si", 0.9992, 0.8326, 0.5173], ["Si", 0.9995, 0.3335, 0.517], ["C", 0.1667, 0.5, 0.5041], ["C", 0.3333, 0.8333, 0.5041], ["C", 0.1667, 1.0, 0.5041], ["C", 0.3333, 0.3333, 0.5041], ["C", 0.5, 0.6667, 0.5041], ["C", 0.5, 0.1667, 0.5041], ["C", 0.6667, 0.5, 0.5041], ["C", 0.8333, 0.8333, 0.5041], ["C", 0.6667, 1.0, 0.5041], ["C", 0.8333, 0.3333, 0.5041], ["C", 0.0, 0.6667, 0.5041], ["C", 0.0, 0.1667, 0.5041], ["Si", 0.1667, 0.5, 0.4648], ["Si", 0.3333, 0.8333, 0.4648], ["Si", 0.1667, 1.0, 0.4648], ["Si", 0.3333, 0.3333, 0.4648], ["Si", 0.5, 0.6667, 0.4648], ["Si", 0.5, 0.1667, 0.4648], ["Si", 0.6667, 0.5, 0.4648], ["Si", 0.8333, 0.8333, 0.4648], ["Si", 0.6667, 1.0, 0.4648], ["Si", 0.8333, 0.3333, 0.4648], ["Si", 0.0, 0.6667, 0.4648], ["Si", 0.0, 0.1667, 0.4648], ["C", 0.1667, 0.6667, 0.4517], ["C", 0.3333, 0.0, 0.4517], ["C", 0.1667, 0.1667, 0.4517], ["C", 0.3333, 0.5, 0.4517], ["C", 0.5, 0.8333, 0.4517], ["C", 0.5, 0.3333, 0.4517], ["C", 0.6667, 0.6667, 0.4517], ["C", 0.8333, 0.0, 0.4517], ["C", 0.6667, 0.1667, 0.4517], ["C", 0.8333, 0.5, 0.4517], ["C", 0.0, 0.8333, 0.4517], ["C", 0.0, 0.3333, 0.4517], ["Si", 0.1667, 0.6667, 0.4124], ["Si", 0.3333, 0.0, 0.4124], ["Si", 0.1667, 0.1667, 0.4124], ["Si", 0.3333, 0.5, 0.4124], ["Si", 0.5, 0.8333, 0.4124], ["Si", 0.5, 0.3333, 0.4124], ["Si", 0.6667, 0.6667, 0.4124], ["Si", 0.8333, 0.0, 0.4124], ["Si", 0.6667, 0.1667, 0.4124], ["Si", 0.8333, 0.5, 0.4124], ["Si", 0.0, 0.8333, 0.4124], ["Si", 0.0, 0.3333, 0.4124], ["C", 1.0, 0.5, 0.3995], ["C", 0.1667, 0.8333, 0.3995], ["C", 0.0, 0.0, 0.3995], ["C", 0.1667, 0.3333, 0.3995], ["C", 0.3333, 0.6667, 0.3995], ["C", 0.3333, 0.1667, 0.3995], ["C", 0.5, 0.5, 0.3995], ["C", 0.6667, 0.8333, 0.3995], ["C", 0.5, 1.0, 0.3995], ["C", 0.6667, 0.3333, 0.3995], ["C", 0.8333, 0.6667, 0.3995], ["C", 0.8333, 0.1667, 0.3995], ["Si", 1.0, 0.5, 0.3601], ["Si", 0.1667, 0.8333, 0.3601], ["Si", 0.0, 0.0, 0.3601], ["Si", 0.1667, 0.3333, 0.3601], ["Si", 0.3333, 0.6667, 0.3601], ["Si", 0.3333, 0.1667, 0.3601], ["Si", 0.5, 0.5, 0.3601], ["Si", 0.6667, 0.8333, 0.3601], ["Si", 0.5, 1.0, 0.3601], ["Si", 0.6667, 0.3333, 0.3601], ["Si", 0.8333, 0.6667, 0.3601], ["Si", 0.8333, 0.1667, 0.3601], ["C", 0.1667, 0.6667, 0.347], ["C", 0.3333, 0.0, 0.347], ["C", 0.1667, 0.1667, 0.347], ["C", 0.3333, 0.5, 0.347], ["C", 0.5, 0.8333, 0.347], ["C", 0.5, 0.3333, 0.347], ["C", 0.6667, 0.6667, 0.347], ["C", 0.8333, 0.0, 0.347], ["C", 0.6667, 0.1667, 0.347], ["C", 0.8333, 0.5, 0.347], ["C", 0.0, 0.8333, 0.347], ["C", 0.0, 0.3333, 0.347], ["H", 0.1667, 0.6667, 0.3248], ["H", 0.3333, 0.0, 0.3248], ["H", 0.1667, 0.1667, 0.3248], ["H", 0.3333, 0.5, 0.3248], ["H", 0.5, 0.8333, 0.3248], ["H", 0.5, 0.3333, 0.3248], ["H", 0.6667, 0.6667, 0.3248], ["H", 0.8333, 0.0, 0.3248], ["H", 0.6667, 0.1667, 0.3248], ["H", 0.8333, 0.5, 0.3248], ["H", 0.0, 0.8333, 0.3248], ["H", 0.0, 0.3333, 0.3248], ["Si", 0.0001, 0.498, 0.9992], ["Si", 0.1635, 0.8318, 0.9994], ["Si", 0.0032, 0.0036, 0.9996], ["Si", 0.1678, 0.3343, 0.0009], ["Si", 0.3337, 0.6684, 0.9985], ["Si", 0.3357, 0.1689, 0.0013], ["Si", 0.503, 0.5, 0.9994], ["Si", 0.6692, 0.8353, 0.0002], ["Si", 0.4992, 0.0002, 0.0004], ["Si", 0.6711, 0.3347, 0.0009], ["Si", 0.8308, 0.6677, 0.999], ["Si", 0.8361, 0.1656, 0.9999], ["C", 0.1665, 0.666, 0.0121], ["C", 0.3324, 0.9999, 0.0131], ["C", 0.1687, 0.1683, 0.0133], ["C", 0.3358, 0.502, 0.0121], ["C", 0.5007, 0.8336, 0.0124], ["C", 0.5031, 0.3346, 0.0132], ["C", 0.6656, 0.6674, 0.013], ["C", 0.8356, 0.0004, 0.013], ["C", 0.6685, 0.166, 0.0128], ["C", 0.8363, 0.5029, 0.0126], ["C", 0.9988, 0.8343, 0.0122], ["C", 0.0005, 0.3328, 0.0132], ["Si", 0.1664, 0.6662, 0.0518], ["Si", 0.3329, 0.9997, 0.0523], ["Si", 0.1667, 0.1666, 0.0525], ["Si", 0.3341, 0.5008, 0.0519], ["Si", 0.4998, 0.8328, 0.052], ["Si", 0.5006, 0.3338, 0.0524], ["Si", 0.6662, 0.6666, 0.0522], ["Si", 0.8337, 0.9999, 0.0523], ["Si", 0.6671, 0.1663, 0.0522], ["Si", 0.8343, 0.501, 0.052], ["Si", 0.9994, 0.8333, 0.0518], ["Si", 0.9998, 0.3332, 0.0523], ["C", 0.1667, 0.5, 0.0653], ["C", 0.3333, 0.8333, 0.0653], ["C", 0.1667, 1.0, 0.0653], ["C", 0.3333, 0.3333, 0.0653], ["C", 0.5, 0.6667, 0.0653], ["C", 0.5, 0.1667, 0.0653], ["C", 0.6667, 0.5, 0.0653], ["C", 0.8333, 0.8333, 0.0653], ["C", 0.6667, 1.0, 0.0653], ["C", 0.8333, 0.3333, 0.0653], ["C", 0.0, 0.6667, 0.0653], ["C", 0.0, 0.1667, 0.0653], ["Si", 0.1667, 0.5, 0.1046], ["Si", 0.3333, 0.8333, 0.1046], ["Si", 0.1667, 1.0, 0.1046], ["Si", 0.3333, 0.3333, 0.1046], ["Si", 0.5, 0.6667, 0.1046], ["Si", 0.5, 0.1667, 0.1046], ["Si", 0.6667, 0.5, 0.1046], ["Si", 0.8333, 0.8333, 0.1046], ["Si", 0.6667, 1.0, 0.1046], ["Si", 0.8333, 0.3333, 0.1046], ["Si", 0.0, 0.6667, 0.1046], ["Si", 0.0, 0.1667, 0.1046], ["C", 0.1667, 0.6667, 0.1177], ["C", 0.3333, 0.0, 0.1177], ["C", 0.1667, 0.1667, 0.1177], ["C", 0.3333, 0.5, 0.1177], ["C", 0.5, 0.8333, 0.1177], ["C", 0.5, 0.3333, 0.1177], ["C", 0.6667, 0.6667, 0.1177], ["C", 0.8333, 0.0, 0.1177], ["C", 0.6667, 0.1667, 0.1177], ["C", 0.8333, 0.5, 0.1177], ["C", 0.0, 0.8333, 0.1177], ["C", 0.0, 0.3333, 0.1177], ["Si", 0.1667, 0.6667, 0.157], ["Si", 0.3333, 0.0, 0.157], ["Si", 0.1667, 0.1667, 0.157], ["Si", 0.3333, 0.5, 0.157], ["Si", 0.5, 0.8333, 0.157], ["Si", 0.5, 0.3333, 0.157], ["Si", 0.6667, 0.6667, 0.157], ["Si", 0.8333, 0.0, 0.157], ["Si", 0.6667, 0.1667, 0.157], ["Si", 0.8333, 0.5, 0.157], ["Si", 0.0, 0.8333, 0.157], ["Si", 0.0, 0.3333, 0.157], ["C", 1.0, 0.5, 0.1699], ["C", 0.1667, 0.8333, 0.1699], ["C", 0.0, 0.0, 0.1699], ["C", 0.1667, 0.3333, 0.1699], ["C", 0.3333, 0.6667, 0.1699], ["C", 0.3333, 0.1667, 0.1699], ["C", 0.5, 0.5, 0.1699], ["C", 0.6667, 0.8333, 0.1699], ["C", 0.5, 1.0, 0.1699], ["C", 0.6667, 0.3333, 0.1699], ["C", 0.8333, 0.6667, 0.1699], ["C", 0.8333, 0.1667, 0.1699], ["Si", 1.0, 0.5, 0.2093], ["Si", 0.1667, 0.8333, 0.2093], ["Si", 0.0, 0.0, 0.2093], ["Si", 0.1667, 0.3333, 0.2093], ["Si", 0.3333, 0.6667, 0.2093], ["Si", 0.3333, 0.1667, 0.2093], ["Si", 0.5, 0.5, 0.2093], ["Si", 0.6667, 0.8333, 0.2093], ["Si", 0.5, 1.0, 0.2093], ["Si", 0.6667, 0.3333, 0.2093], ["Si", 0.8333, 0.6667, 0.2093], ["Si", 0.8333, 0.1667, 0.2093], ["C", 0.1667, 0.6667, 0.2224], ["C", 0.3333, 0.0, 0.2224], ["C", 0.1667, 0.1667, 0.2224], ["C", 0.3333, 0.5, 0.2224], ["C", 0.5, 0.8333, 0.2224], ["C", 0.5, 0.3333, 0.2224], ["C", 0.6667, 0.6667, 0.2224], ["C", 0.8333, 0.0, 0.2224], ["C", 0.6667, 0.1667, 0.2224], ["C", 0.8333, 0.5, 0.2224], ["C", 0.0, 0.8333, 0.2224], ["C", 0.0, 0.3333, 0.2224], ["H", 0.1667, 0.6667, 0.2446], ["H", 0.3333, 0.0, 0.2446], ["H", 0.1667, 0.1667, 0.2446], ["H", 0.3333, 0.5, 0.2446], ["H", 0.5, 0.8333, 0.2446], ["H", 0.5, 0.3333, 0.2446], ["H", 0.6667, 0.6667, 0.2446], ["H", 0.8333, 0.0, 0.2446], ["H", 0.6667, 0.1667, 0.2446], ["H", 0.8333, 0.5, 0.2446], ["H", 0.0, 0.8333, 0.2446], ["H", 0.0, 0.3333, 0.2446], ["Sc", 0.1224, 0.74, 0.7459], ["O", 0.8268, 0.6623, 0.605], ["O", 0.1266, 0.6255, 0.6535], ["Sc", 0.4966, 0.4587, 0.7309], ["O", 0.2442, 0.3854, 0.9146], ["Sc", 0.6756, 0.1075, 0.7324], ["O", 0.3535, 0.1605, 0.9162], ["O", 0.9985, 0.4774, 0.9651], ["O", 0.0149, 0.1276, 0.9138], ["Sc", 0.2438, 0.311, 0.6875], ["O", 0.3073, 0.7784, 0.7132], ["O", 0.7366, 0.535, 0.8197], ["O", 0.7941, 0.4702, 0.6549], ["O", 0.7529, 0.7467, 0.7726], ["O", 0.5254, 0.8256, 0.6565], ["O", 0.9948, 0.3885, 0.9134], ["O", 0.4972, 0.2839, 0.6514], ["O", 0.6839, 0.148, 0.6526], ["O", 0.7998, 0.284, 0.701], ["O", 0.6446, 0.2496, 0.9161], ["O", 0.9169, 0.5885, 0.7641], ["Sc", 0.8274, 0.8265, 0.6317], ["O", 0.6776, 0.3442, 0.6035], ["O", 0.3317, 0.6694, 0.964], ["Sc", 0.5082, 0.6432, 0.6794], ["O", 0.1709, 0.3369, 0.9665], ["O", 0.1792, 0.9352, 0.7329], ["O", 0.32, 0.9733, 0.6579], ["O", 0.5231, 0.6875, 0.9221], ["O", 0.83, 0.167, 0.6032], ["Sc", 0.1646, 0.5977, 0.692], ["Sc", 0.1997, 0.2114, 0.9372], ["Sc", 0.5349, 0.3262, 0.939], ["O", 0.099, 0.3227, 0.7876], ["Sc", 0.7202, 0.3758, 0.8429], ["O", 0.3402, 0.175, 0.9666], ["Sc", 0.194, 0.5111, 0.6309], ["O", 0.1446, 0.4554, 0.8518], ["O", 0.3962, 0.9203, 0.9136], ["Nb", 0.6643, 0.6543, 0.9372], ["O", 0.3224, 0.6528, 0.6037], ["Nb", 0.6272, 0.9705, 0.6322], ["O", 0.7093, 0.4733, 0.7127], ["Nb", 0.8561, 0.0024, 0.9363], ["O", 0.5129, 0.9916, 0.604], ["O", 0.9937, 0.1796, 0.85], ["Nb", 0.0626, 0.2806, 0.7482], ["O", 0.9918, 0.3152, 0.6494], ["Sc", 0.6377, 0.307, 0.6851], ["O", 0.8739, 0.826, 0.7118], ["Sc", 0.5101, 0.853, 0.9373], ["O", 0.4872, 0.9935, 0.9662], ["Sc", 0.8482, 0.6596, 0.6871], ["O", 0.5548, 0.212, 0.8564], ["O", 0.157, 0.3407, 0.6025], ["O", 0.7053, 0.0147, 0.9207], ["O", 0.538, 0.6687, 0.7241], ["Nb", 0.7539, 0.582, 0.7819], ["Sc", 0.8835, 0.4416, 0.7302], ["Sc", 0.4884, 0.1148, 0.8918], ["Sc", 0.7474, 0.8668, 0.7384], ["O", 0.8245, 0.8295, 0.921], ["O", 0.809, 0.6659, 0.9657], ["Nb", 0.0299, 0.3237, 0.8257], ["Sc", 0.0252, 0.6907, 0.6287], ["O", 0.6724, 0.8469, 0.6046], ["O", 0.3285, 0.1489, 0.6041], ["O", 0.0905, 0.4592, 0.7272], ["O", 0.6794, 0.3329, 0.9669], ["O", 0.8283, 0.0057, 0.648], ["Sc", 0.0122, 0.1688, 0.6249], ["O", 0.159, 0.831, 0.603], ["O", 0.8405, 0.161, 0.9654], ["O", 0.5979, 0.9238, 0.7547], ["O", 0.1622, 0.8369, 0.9657], ["O", 0.5208, 0.1342, 0.7125], ["O", 0.1859, 0.2046, 0.6482], ["O", 0.9975, 0.5002, 0.6043], ["Sc", 0.6348, 0.4798, 0.6292], ["O", 0.7397, 0.0019, 0.7083], ["Sc", 0.8232, 0.3082, 0.9399], ["O", 0.6744, 0.6539, 0.6571], ["Sc", 0.0839, 0.3143, 0.8864], ["O", 0.966, 0.7973, 0.6552], ["O", 0.0104, 0.0263, 0.9653], ["Sc", 0.3267, 0.9838, 0.7011], ["O", 0.8621, 0.3357, 0.826], ["O", 0.2495, 0.1197, 0.6912], ["O", 0.6766, 0.8436, 0.9655], ["O", 0.9849, 0.989, 0.6036], ["Nb", 0.3159, 0.1293, 0.6432], ["Sc", 0.8605, 0.156, 0.6806], ["O", 0.8641, 0.2607, 0.752], ["Sc", 0.0609, 0.0153, 0.7167], ["O", 0.5006, 0.494, 0.6038], ["Sc", 0.1735, 0.4909, 0.9414], ["O", 0.259, 0.7242, 0.769], ["O", 0.9751, 0.072, 0.7495], ["O", 0.5146, 0.4936, 0.9649], ["O", 0.2888, 0.519, 0.6711], ["O", 0.0049, 0.6331, 0.7079], ["O", 0.6436, 0.5046, 0.9159], ["Sc", 0.8298, 0.3341, 0.6295], ["O", 0.5914, 0.4349, 0.7663], ["Sc", 0.3178, 0.9856, 0.9446], ["Sc", 0.4136, 0.751, 0.7459], ["O", 0.267, 0.3452, 0.7358], ["O", 0.04, 0.1992, 0.7029], ["O", 0.4628, 0.437, 0.6912]]}, "definitions": "The barrier for holes is the channel's valence edge less the insulator's, and that for electrons is the insulator's conduction edge less the channel's. By our own rule, the glass's valence edge passes over one filled level for every 20 anions, which in oxides usually puts it 0.2 to 0.7 eV under the highest, and with nitrogen can put it further. Its conduction edge passes over up to as many empty levels that are spread over fewer than ten atoms.", "run_times": ["r²SCAN and HSE06 on the channel's crystal (8 atoms): 8 s on 16 vCPUs (Intel Xeon).", "melt, quench and vibrations of the glass with PET-MAD, 6 runs (108 atoms): 2,754 to 2,903 s each on 4 vCPUs (AMD EPYC).", "r²SCAN relaxation of the glass in the DFT code, 6 runs (108 atoms): 147 to 1,071 s each on 16 vCPUs (AMD EPYC, Intel Xeon).", "levels of the glass in the DFT code, once with HSE06 and twice with dielectric-dependent PBE0, 6 runs (108 atoms): 247 to 573 s each on 16 vCPUs (AMD EPYC, Intel Xeon).", "melt and quench of the insulator on the channel with PET-MAD, 10 runs (277 atoms): 581 to 1,814 s each on 16 vCPUs (AMD EPYC, Intel Xeon).", "r²SCAN relaxation of the stack in the DFT code, 10 runs (373 atoms): 187 to 442 s each on 16 vCPUs (Intel Xeon)."]}